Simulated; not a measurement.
{"formula": "PbSn3Te4", "space_group": "Cmmm", "property": "shifts of the vibrations at Γ with pressure", "method": {"name": "harmonic modes at Γ, from force constants by displacements in r²SCAN+rVV10, in cells with 1% less and more volume, with the shape and atoms relaxed", "program": "The DFT code, with our own scripts for the modes and their slopes", "known_error": "In our tests on 14 insulators without moments, half of 62 measured slopes, all under 10 cm⁻¹ per GPa, were met within 0.4, and nine in ten within 1.1."}, "notes": ["A Grüneisen parameter is −d ln ν/d ln V, and a slope is that times the frequency over the bulk modulus, both at zero pressure and 0 K.", "A line whose frequency is imaginary or zero is given no shift.", "Under 50 cm⁻¹ neither a Grüneisen parameter nor a slope counts as a value, since a small error in the forces can change them much.", "In our tests, two codes' Grüneisen parameters differed by up to 0.15 for lines above 170 cm⁻¹, and mostly by up to 0.4 for those from 90 to 150, and none under 90 was compared. For a line near 90 cm⁻¹ that pressure softens fast, they were −5.9 and −4.4.", "Polar modes are taken at their transverse frequencies.", "A negative frequency is an imaginary one.", "The vibrations are calculated without spin–orbit coupling, which can shift them with such heavy atoms.", "The remaining notes are on the crystal's structure and ground state.", "Without spin–orbit coupling, the gap in r²SCAN+rVV10 of a compound of Pb, Bi or Po can be far wider than the real one, as it is in PbTe and Bi₂Te₃.", "With spin–orbit coupling a gap in r²SCAN+rVV10 is usually too narrow, so it needn't be nearer the real one than the gap without."], "caution": "Some of these results are doubtful; see the notes after them.", "values": {"highest_mode_slope_cm-1_per_GPa": null, "highest_mode_gruneisen_parameter": null, "least_gruneisen_parameter_of_modes_from_50_cm-1": null, "modes": [{"frequency_cm-1": -48, "symmetry": "B3u", "allowed_in": "infrared", "gruneisen_parameter": null, "slope_cm-1_per_GPa": null, "kinetic_energy_and_motion": "Sn 51%, Te 46%"}, {"frequency_cm-1": -47, "symmetry": "B1u", "allowed_in": "infrared", "gruneisen_parameter": null, "slope_cm-1_per_GPa": null, "kinetic_energy_and_motion": "Sn 51%, Te 46%"}, {"frequency_cm-1": -42, "symmetry": "B2u", "allowed_in": "infrared", "gruneisen_parameter": null, "slope_cm-1_per_GPa": null, "kinetic_energy_and_motion": "Te 49%, Sn 45%"}, {"frequency_cm-1": 29, "symmetry": "B1u", "allowed_in": "infrared", "gruneisen_parameter": null, "slope_cm-1_per_GPa": null, "kinetic_energy_and_motion": "Sn 49%, Pb 34%, Te 17%"}, {"frequency_cm-1": 29, "symmetry": "B3u", "allowed_in": "infrared", "gruneisen_parameter": null, "slope_cm-1_per_GPa": null, "kinetic_energy_and_motion": "Sn 45%, Pb 38%, Te 18%"}, {"frequency_cm-1": 39, "symmetry": "B2u", "allowed_in": "infrared", "gruneisen_parameter": null, "slope_cm-1_per_GPa": null, "kinetic_energy_and_motion": "Sn 55%, Pb 38%"}, {"frequency_cm-1": 60, "symmetry": "B2u", "allowed_in": "infrared", "gruneisen_parameter": null, "slope_cm-1_per_GPa": null, "kinetic_energy_and_motion": "Te 89%"}, {"frequency_cm-1": 63, "symmetry": "B1u", "allowed_in": "infrared", "gruneisen_parameter": null, "slope_cm-1_per_GPa": null, "kinetic_energy_and_motion": "Te 80%, Sn 19%"}, {"frequency_cm-1": 64, "symmetry": "B3u", "allowed_in": "infrared", "gruneisen_parameter": null, "slope_cm-1_per_GPa": null, "kinetic_energy_and_motion": "Te 88%"}, {"frequency_cm-1": 68, "symmetry": "B1u", "allowed_in": "infrared", "gruneisen_parameter": null, "slope_cm-1_per_GPa": null, "kinetic_energy_and_motion": "Sn 47%, Pb 44%"}, {"frequency_cm-1": 69, "symmetry": "B2u", "allowed_in": "infrared", "gruneisen_parameter": null, "slope_cm-1_per_GPa": null, "kinetic_energy_and_motion": "Sn 64%, Pb 29%"}, {"frequency_cm-1": 70, "symmetry": "B3u", "allowed_in": "infrared", "gruneisen_parameter": null, "slope_cm-1_per_GPa": null, "kinetic_energy_and_motion": "Sn 87%"}, {"frequency_cm-1": 72, "symmetry": "Au", "allowed_in": "neither Raman nor infrared", "gruneisen_parameter": null, "slope_cm-1_per_GPa": null, "kinetic_energy_and_motion": "Sn 100%"}, {"frequency_cm-1": 96, "symmetry": "B1g", "allowed_in": "Raman", "gruneisen_parameter": null, "slope_cm-1_per_GPa": null, "kinetic_energy_and_motion": "Te 100%"}, {"frequency_cm-1": 97, "symmetry": "B3g", "allowed_in": "Raman", "gruneisen_parameter": null, "slope_cm-1_per_GPa": null, "kinetic_energy_and_motion": "Te 100%"}, {"frequency_cm-1": 103, "symmetry": "B2g", "allowed_in": "Raman", "gruneisen_parameter": null, "slope_cm-1_per_GPa": null, "kinetic_energy_and_motion": "Te 100%"}, {"frequency_cm-1": 104, "symmetry": "Ag", "allowed_in": "Raman", "gruneisen_parameter": null, "slope_cm-1_per_GPa": null, "kinetic_energy_and_motion": "Te 100%"}, {"frequency_cm-1": 104, "symmetry": "B1g", "allowed_in": "Raman", "gruneisen_parameter": null, "slope_cm-1_per_GPa": null, "kinetic_energy_and_motion": "Te 100%"}, {"frequency_cm-1": 112, "symmetry": "Ag", "allowed_in": "Raman", "gruneisen_parameter": null, "slope_cm-1_per_GPa": null, "kinetic_energy_and_motion": "Te 100%"}, {"frequency_cm-1": 116, "symmetry": "B3u", "allowed_in": "infrared", "gruneisen_parameter": null, "slope_cm-1_per_GPa": null, "kinetic_energy_and_motion": "Sn 82%, Pb 18%"}, {"frequency_cm-1": 119, "symmetry": "B2u", "allowed_in": "infrared", "gruneisen_parameter": null, "slope_cm-1_per_GPa": null, "kinetic_energy_and_motion": "Sn 91%"}], "bulk_modulus_GPa": 46, "percent_change_of_axes_for_1_percent_of_volume": {"a": 0.33, "b": 0.34, "c": 0.33}}, "structure": {"cell": {"a": 9.016, "b": 12.749, "c": 4.507}, "sites": [["Pb", "2a", 0, 0, 0], ["Sn", "2b", 0.5, 0, 0], ["Sn", "4f", 0.25, 0.25, 0.5], ["Te", "4h", 0.2554, 0, 0.5], ["Te", "4i", 0, 0.2526, 0]], "relaxed_in": "r²SCAN+rVV10", "starting_structure": "a calculated one from the Alexandria database"}, "ground_state": {"method": "r²SCAN+rVV10", "program": "dft", "energy_above_hull_meV_per_atom": 5, "magnetic_order": "none"}, "notes_on_the_results": {"notes": ["In frozen waves, with the same functional and other k-points, the mode nearest to the one at 48i cm⁻¹ lies at 33i, so that frequency is doubtful.", "In frozen waves, with the same functional and other k-points, the mode nearest to the one at 47i cm⁻¹ lies at 33i, so that frequency is doubtful.", "An imaginary frequency means that in r²SCAN+rVV10 the crystal would distort along that vibration. Moving the atoms along the vibration at 48i cm⁻¹ would lower the space group to Amm2.", "No shift counts as a value, since the structure is unstable as calculated.", "Its harmonic spectrum, by frozen waves, has a mode of 33i cm⁻¹ at Γ, so the crystal may distort at 0 K, and all of this is for the undistorted structure."]}, "run_times": {"this_property": ["r²SCAN+rVV10 relaxation in a fixed cell, 6 runs (8 atoms, 128 k-points): from 7 s (2 steps) to 10 s (3 steps) on 16 vCPUs (AMD EPYC), summing to 51 s.", "r²SCAN+rVV10 finite-difference Γ-point phonons with their ground state, 3 runs (8 atoms, 128 k-points): 65 to 72 s each on 16 vCPUs (AMD EPYC), summing to 3.4 min.", "Together these used 68 vCPU-minutes."]}}